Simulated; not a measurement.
{"formula": "BaSr3Mo4O12", "space_group": "P4/nmm", "property": "orbital make-up of the electronic states", "method": {"name": "r²SCAN+U (U = 2.7 eV on Mo), with Löwdin's projections of the states", "program": "our DFT code", "known_error": "In our tests on eleven compounds of Cr to Ni, VASP's U, which acts on other orbitals than our DFT code's, gave the d states 1 to 9 points more of the valence edge, in one made the lowest empty state another band's, and moved the d states' centre up by up to 0.4 eV and the anion's p down by up to 0.6 in the five where those were compared, while another choice of orbitals often changes a share by 10 to 60% of itself."}, "notes": ["Our DFT code projects the states on free atoms' orbitals, made orthogonal by Löwdin's method, and our own script averages over energy, so counts and shares are approximate.", "A shell's centre is the mean energy of the middle 80% of its filled states, over all its element's atoms, and its marks are the means around their 10% and 90% points. Its count includes its share of the bonds, so a formally empty shell has one too.", "What a shell has below the lowest energy that is counted, as in the 2s bands of N, O and F, is left out, so its count can be short.", "Energies are from the valence-band top, and states are counted down to −12 eV, or −17 for Ba 5p. A shell may have gaps between its marks, so its centre is a mean and needn't be a level. Weight in a distant band can pull a mark far out, and the centre too.", "The U lowers the filled states of the shell that it acts on and raises the empty ones, so these figures depend on its size.", "The shares of the highest filled and the lowest empty state are means over any states that are degenerate with them. Those within 0.3 eV can differ, since a flatter band nearby can outweigh that state.", "The rest of the states lies in shells that aren't named, such as most elements' outer s, or in no orbital, as between the atoms. Most metals' empty p shells aren't projected on, so their neighbours' counts and shares take in part of that weight.", "The empty d shells of Ba and Sr are projected on for the shares, and not for the counts.", "The d shells of Ba and Sr are wide enough to take in part of the neighbours' states, so their weight in the filled states can be too high.", "These states are calculated without spin–orbit coupling, which would split Ba 5p.", "The remaining notes are on the crystal's structure and ground state.", "The gap in r²SCAN+U may be too narrow, but a U on Mo or W can also open a gap in a crystal that is really a metal.", "r²SCAN+U can choose the wrong magnetic order, or give one to a crystal that really has none.", "With a U, an order of the d orbitals can distort a crystal far more than it really does."], "caution": "The crystal's structure or ground state is in some doubt; see the notes after the results.", "structure": {"origin_choice": 2, "cell": {"a": 5.766, "c": 15.84}, "sites": [["Ba", "2a", 0.75, 0.25, 0], ["Sr", "2b", 0.75, 0.25, 0.5], ["Sr", "4f", 0.75, 0.25, 0.2512], ["Mo", "2c", 0.25, 0.25, 0.1279], ["Mo", "2c", 0.25, 0.25, 0.3755], ["Mo", "2c", 0.25, 0.25, 0.6251], ["Mo", "2c", 0.25, 0.25, 0.8714], ["O", "2c", 0.25, 0.25, 0.2561], ["O", "2c", 0.25, 0.25, 0.4953], ["O", "2c", 0.25, 0.25, 0.7523], ["O", "2c", 0.25, 0.25, 0.9936], ["O", "8j", 0.0046, 0.0046, 0.376], ["O", "8j", 0.0048, 0.0048, 0.8695]], "relaxed_in": "r²SCAN+U (U = 2.7 eV on Mo)", "starting_structure": "a guess, made by putting other elements into another crystal's structure, and relaxing or resizing it with learned potentials"}, "values": {"filled_shells": {"Ba 5p": {"electrons_per_atom": 5.9, "centre_eV": -12.66, "lower_mark_eV": -12.9, "upper_mark_eV": -11.2}, "Mo 4d": {"electrons_per_atom": 3.8, "centre_eV": -4.47, "lower_mark_eV": -7.0, "upper_mark_eV": -0.6}, "O 2p": {"electrons_per_atom": 5.1, "centre_eV": -4.47, "lower_mark_eV": -6.7, "upper_mark_eV": -2.5}}, "shares_within_0.3_eV_of_the_valence_band_top_percent": {"Mo 4d": 50, "O 2p": 46, "Sr 4d": 2, "the rest": 2}, "shares_within_0.3_eV_of_the_conduction_band_bottom_percent": {"Mo 4d": 69, "O 2p": 23, "Sr 4d": 3, "Ba 5d": 1, "the rest": 4}, "shares_of_the_highest_filled_state_percent": {"Mo 4d": 50, "O 2p": 47, "Sr 4d": 1, "the rest": 1}, "shares_of_the_lowest_empty_state_percent": {"Mo 4d": 73, "O 2p": 20, "Ba 5d": 3, "Sr 4d": 2, "the rest": 2}}, "ground_state": {"method": "r²SCAN+U", "program": "our DFT code", "energy_above_hull_meV_per_atom": 21, "magnetic_order": "ferrimagnetic"}, "notes_on_the_results": {"notes": ["The highest energy at which Ba 5p holds most of the states is −12.46 eV, and the next band begins 4.55 eV above that.", "The remaining notes are on the crystal's structure and ground state.", "The crystal's relaxation began in space group P4/mmm with 20 atoms in the primitive cell, and didn't keep that symmetry.", "The pattern of the opposed spins is in doubt, since the order that was lowest in rougher runs seems to lack a change of structure by which the ground state gained.", "Against the structure on which the magnetic orders were first compared, the lowest one's relaxation shifts atoms by up to 0.12 Å.", "The electrons with a U may settle in several states, and this is the lowest that a search found in this cell."]}, "run_times": {"this_property": ["Our DFT code, r²SCAN+U single point with density of states, 2 runs (40 atoms, 75 k-points, 400-point k-mesh for the density of states, spin-polarised): 2.4 to 2.9 min each on 16 vCPUs (AMD EPYC).", "Of these, the runs added for the analysis of the shells (methods run: r²SCAN+U) used 38 vCPU-minutes.", "Of these, the runs added for the analysis of the band edges (methods run: r²SCAN+U) used 46 vCPU-minutes.", "A calculation may also rest on runs that weren't added for it."]}}